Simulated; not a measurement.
{"formula": "Ra2SrRuO6", "space_group": "Fm-3m", "property": "electric field gradients and quadrupole couplings", "method": {"name": "r²SCAN", "program": "dft", "known_error": "In our tests on 74 crystals, none a known magnet or with a U, 83 quadrupole couplings lay typically 10% from the measured ones, but small ones can be far off, and in four salts with nearly degenerate d orbitals Fe's Mössbauer splittings were mostly 1.6 to 3 times too large."}, "notes": ["The gradients are for atoms at rest. Vzz is the tensor's principal value of largest size. A coupling is the size of eQVzz/h, for the isotope's tabulated quadrupole moment Q (Stone, IAEA, INDC(NDS)-0833, 2021).", "We haven't compared a gradient at Ra with measurement, so the known error doesn't cover it.", "The gradients are those of the magnetic state, whose order, uneven filling of the orbitals or slight distortion can give a site a gradient or an asymmetry that the structure's symmetry forbids. Where it makes a site's atoms differ, the largest is given. An NQR line leaves out the hyperfine field of that order, which would split it.", "The values leave out spin–orbit coupling.", "The remaining notes are on the crystal's structure and ground state.", "Nearly all the compounds of Ra from which the hull is built are copies of like elements' compounds, so a missing competing phase is likelier than usual.", "Without a U, r²SCAN can turn an insulating oxide or halide with moments into a metal.", "The magnetic orders were compared without spin–orbit coupling, which is strong on Ru, and can change which is lowest.", "r²SCAN can give a metal moments that are too large, or that the real one lacks, and can choose the wrong order."], "caution": "Some of these results are doubtful; see the notes after them.", "structure": {"cell": {"a": 8.627}, "sites": [["Ra", "8c", 0.25, 0.25, 0.25], ["Sr", "4a", 0, 0, 0], ["Ru", "4b", 0.5, 0.5, 0.5], ["O", "24e", 0.2778, 0, 0]], "relaxed_in": "r²SCAN", "starting_structure": "a guess, made by putting other elements into another crystal's structure, with its cell estimated from like compounds, by learned potentials and a fit to DFT's volumes"}, "values": {"sites": {"Ra": {"Vzz_1e21_V_per_m2": -3.33, "asymmetry": 0.0}, "Sr": {"Vzz_1e21_V_per_m2": -0.81, "asymmetry": 0.0, "isotope": "87Sr", "quadrupole_coupling_size_MHz": 5.95, "highest_NQR_line_MHz": 0.992}, "Ru": {"Vzz_1e21_V_per_m2": -6.5, "asymmetry": 0.0, "isotope": "101Ru", "quadrupole_coupling_size_MHz": 72.4, "highest_NQR_line_MHz": 21.7}, "O": {"Vzz_1e21_V_per_m2": 3.42, "asymmetry": 0.58, "Vzz_axis": "along ⟨100⟩ (towards a neighbouring Ru)", "isotope": "17O", "quadrupole_coupling_size_MHz": 2.11, "highest_NQR_line_MHz": 0.6}}}, "ground_state": {"method": "r²SCAN", "program": "dft", "energy_above_hull_meV_per_atom": 0, "magnetic_order": "antiferromagnetic"}, "notes_on_the_results": {"notes": ["By Löwdin's projections, O's p orbital along the axis of Vzz holds 1.57 electrons, and the two across it 1.66 each on average. These counts move charge from anions to cations, so they compare only between sites with like neighbours, and to about 0.03 electron. In our tests an imbalance of under 0.2 electron followed the gradient poorly.", "At Ra, Sr and Ru, a coarser mesh of k-points may change the gradient by up to a quarter, or by 0.04 × 10²¹ V/m² where it is small.", "The remaining notes are on the crystal's structure and ground state.", "The Ru ions lie on a symmetry axis and, by a rough count from the net moment, may have their d level partly filled. Uniform strains that split it led to no clearly lower state, but no run started from a Jahn–Teller distortion that alternates from ion to ion. So r²SCAN could have missed a gap that needs such a distortion, or an order of the orbitals or charges.", "In its magnetic order, a distortion strains the crystal by up to 0.5% and shifts atoms by up to 0.02 Å, which is averaged out in the structure that is given."]}, "run_times": {"this_property": ["r²SCAN single point with electric field gradients, 2 runs (20 atoms, spin-polarised): 23 s (256 k-points) and 52 s (784 k-points) on 16 vCPUs (Intel Xeon).", "r²SCAN single point (20 atoms, 256 k-points, spin-polarised): 45 s on 16 vCPUs (Intel Xeon).", "Together these used 32 vCPU-minutes."]}}